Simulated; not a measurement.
{"formula": "Li2SrOs2O7", "space_group": "I4/mmm", "property": "Mössbauer parameters", "of": {"nucleus": "189Os"}, "method": {"name": "r²SCAN", "program": "dft", "known_error": "These runs use the DFT code's usual PAW data, as the ground state did."}, "notes": ["The parameters are for atoms at rest. Velocities are for the γ ray of 36.2 keV. The coupling is eQVzz, for the ground level's tabulated quadrupole moment Q of +860 mb (Stone, IAEA, INDC(NDS)-0833, 2021).", "The hyperfine field rests on the calculated magnetic order, leaves out its orbital and dipolar parts, which can be as large, and isn't given as a value. It has hardly been tested at this nucleus, and may be several times off.", "The isomer shift is against a source of ¹⁸⁹Ir, from the density at the nucleus by a straight line that is fitted to the measured shifts of 5 sites. So few sites, none of them in an alloy, make the known error itself unsure, and three of them are complex ions, which we calculated in salts of our own choice. We haven't compared this nucleus's calculated couplings with measured ones.", "Spin–orbit coupling is left out, which can move the gradients at and beside Os. In our tests it moved some heavy elements' by next to nothing, and Bi's in Bi₂Se₃ by over half.", "The gradients are those of the magnetic state, whose order, uneven filling of the orbitals or slight distortion can give a site a gradient or an asymmetry that the structure's symmetry forbids.", "The gradient at Os depends on how its open d shell is filled, which spin–orbit coupling, left out here, can change. In our tests on four salts of Fe with nearly degenerate d orbitals, the splittings were mostly 1.6 to 3 times too large.", "The remaining notes are on the crystal's structure and ground state.", "With spin–orbit coupling a gap in r²SCAN is usually too narrow, so it needn't be nearer the real one than the gap without.", "The magnetic orders were compared without spin–orbit coupling, which is strong on Os, and can change which is lowest.", "r²SCAN can choose the wrong magnetic order, or give one to a crystal that really has none."], "caution": "The crystal's structure or ground state is in some doubt; see the notes after the results.", "values": {"sites": {"Os": {"isomer_shift_mm_per_s": 0.1, "quadrupole_coupling_mm_per_s": -5.01, "Vzz_1e21_V_per_m2": -7.03, "asymmetry": 0.0, "Vzz_axis": "along c (towards a neighbouring O)", "contact_hyperfine_field_T": null}}}, "structure": {"cell": {"a": 3.859, "c": 17.935}, "sites": [["Li", "4d", 0, 0.5, 0.25], ["Sr", "2a", 0, 0, 0], ["Os", "4e", 0, 0, 0.3856], ["O", "2b", 0, 0, 0.5], ["O", "4e", 0, 0, 0.281], ["O", "8g", 0, 0.5, 0.108]], "relaxed_in": "r²SCAN", "starting_structure": "a calculated one, made by putting other elements into a structure from the Materials Project or the Crystallography Open Database and relaxing it with the learned potential PET-OMat"}, "ground_state": {"method": "r²SCAN", "program": "dft", "energy_above_hull_meV_per_atom": 32, "magnetic_order": "antiferromagnetic"}, "notes_on_the_results": {"notes": ["At Os the calculation gives a contact hyperfine field of size 88.4 T.", "By Löwdin's projections in the DFT code, Os's d orbitals hold 5.77 electrons, and dxy + dx²−y² − (dxz + dyz)/2 − dz² is −0.07, with z along the axis of Vzz. These counts move charge from anions to cations, so they compare only between sites with like neighbours, and to about 0.03 electron. A positive imbalance makes Vzz more positive, but uneven p orbitals, which aren't counted, often outweigh it.", "The remaining notes are on the crystal's structure and ground state.", "Without a U, the gap in r²SCAN of a compound with moments on an open d shell can be several times too narrow."]}, "run_times": {"this_property": ["r²SCAN single point with electric field gradients (24 atoms, 189 k-points, spin-polarised): 80 s on 4 vCPUs (Intel Xeon).", "r²SCAN single point (24 atoms, 189 k-points, spin-polarised): 31 s on 16 vCPUs (Intel Xeon).", "Together these used 14 vCPU-minutes."]}}